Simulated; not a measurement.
{"material": "monolayer SnSe on Ag(110)", "family": "contacts to monolayer semiconductors", "design": {"channel": "SnSe", "contact": "Ag", "face": "(110)"}, "system": "monolayer SnSe on Ag(110)", "channel": "SnSe", "contact": "Ag", "contact_structure": "fcc", "contact_face": "(110)", "method": "One unstrained sheet on a slab of the contact, relaxed in r²SCAN+rVV10 by our DFT code, with 0.1 eV of Gaussian smearing, from a structure that the learned potential PET-MAD had chosen and relaxed. The free sheet's HSE06 band edges, with spin–orbit shifts from r²SCAN in VASP, are placed by the electrostatic potential at the sheet's innermost atoms. The values are the cells' weighted mean.", "check_against_measurements": {"summary": "Against published spectra of 18 monolayers on clean conductors (such as those of Bruix et al.), hole barriers were 0.20 eV off (root mean square, and 0.64 at worst), and the change from one channel to another 0.13 eV off, while three monolayer transistors' electron barriers (Xing et al. and Liu et al.) were 0.16 to 0.63 eV under the calculated ones. The change from one contact to another is much less sure: in those spectra it was 0.23 eV off, no better than predicting no change (0.20), and in devices, mostly of thicker flakes that were calculated as one sheet, it was 0.34 eV off against 0.42, a gain that rests on one laboratory's series, with only 5 of 14 large calculated changes measured at half their size or more. One more measured contact gave no result, as its relaxation didn't settle. A later comparison, with one spectrum each of MoSSe, WSSe, PtTe₂, phosphorene, arsenene and PbI₂ (such as that of Sakano et al.), was worse: their hole barriers were 0.38 eV off (0.73 for phosphorene), and a change of channel 0.41 eV, against 0.73 for predicting none. Beyond those, only the dichalcogenides of Mo and W, PtSe₂, InSe and GaSe were compared. The other properties, the metallic compounds and most of the other contacts weren't.", "properties": {"electron barrier": {"bar": "missed, with an error of 0.23 eV in a change of contact in spectra, against 0.20 for predicting no change, though it met the bar in devices and, over all the spectra, for a change of channel", "least_change_taken_as_resolved": "0.45 eV"}, "hole barrier": {"bar": "missed, with an error of 0.23 eV in a change of contact in spectra, against 0.20 for predicting no change, though it met the bar in devices and, over all the spectra, for a change of channel", "least_change_taken_as_resolved": "0.45 eV"}}, "failed": {"a barrier's change between two contacts, against spectra": "an error in a change of 0.23 eV, against a bar of 0.40 and 0.20 for predicting no change, though it beat that against devices"}}, "limits": "This is an ideal, clean and static contact to an undoped sheet, unlike a metal that is evaporated straight onto one. The free sheet's edges are moved rigidly, which leaves out the contact's screening of the gap and the mixing of their states. Barriers read from transistors can be far lower. Only pure Fe, Co and Ni have spin, and no charge density wave is looked for, though a contact's free top layer can relax into one. The sheet can shift one thin slab's work function by up to about 0.3 eV.", "caution": "Some of these results are doubtful; see the notes after them.", "definitions": "The electron barrier is the sheet's conduction edge less the Fermi level, and the hole barrier the Fermi level less its valence edge. The spacing is between the two facing planes of atoms. The work of separation parts the two without letting either relax.", "free_sheet": {"structure": "puckered", "lattice_A": [4.163, 4.5], "ionisation_energy_eV": 4.752, "electron_affinity_eV": 3.206}, "values": {"electron_barrier_eV": 0.598, "hole_barrier_eV": 0.947, "work_function_of_slab_underside_eV": 4.217, "vacuum_level_change_on_adding_sheet_eV": -0.228, "rigid_work_of_separation_J_per_m2": 0.972, "spacing_between_outer_planes_A": 2.294}, "cells": [{"contact_thickness": "6 planes", "contact_strains": [0.0213, -0.0242], "area_A2": 93.68, "weight": 0.5, "values": {"electron_barrier_eV": 0.584, "hole_barrier_eV": 0.961, "work_function_of_slab_underside_eV": 4.168, "vacuum_level_change_on_adding_sheet_eV": -0.187, "rigid_work_of_separation_J_per_m2": 0.987, "spacing_between_outer_planes_A": 2.288}, "largest_force_eV_per_A": 0.029, "structure_from_learned_potential": {"cell_A": [[4.163, 0.0, 0.0], [0.0, 22.501, 0.0], [0.0, 0.0, 26.479]], "symbols": ["Sn", "Sn", "Se", "Se", "Sn", "Sn", "Se", "Se", "Sn", "Sn", "Se", "Se", "Sn", "Sn", "Se", "Se", "Sn", "Sn", "Se", "Se", "Ag", "Ag", "Ag", "Ag", "Ag", "Ag", "Ag", "Ag", "Ag", "Ag", "Ag", "Ag", "Ag", "Ag", "Ag", "Ag", "Ag", "Ag", "Ag", "Ag", "Ag", "Ag", "Ag", "Ag", "Ag", "Ag", "Ag", "Ag", "Ag", "Ag", "Ag", "Ag", "Ag", "Ag", "Ag", "Ag", "Ag", "Ag", "Ag", "Ag", "Ag", "Ag", "Ag", "Ag", "Ag", "Ag", "Ag", "Ag"], "positions_A": [[1.583, 9.739, 16.342], [3.376, 11.675, 19.447], [1.243, 9.813, 19.135], [3.304, 12.061, 16.713], [1.559, 14.223, 16.459], [3.398, 16.23, 19.48], [1.264, 14.345, 19.199], [3.277, 16.52, 16.728], [1.56, 18.679, 16.372], [3.395, 20.724, 19.361], [1.252, 18.835, 19.127], [3.296, 21.034, 16.612], [1.592, 23.258, 16.376], [3.385, 25.19, 19.477], [1.254, 23.324, 19.15], [3.284, 25.569, 16.739], [1.547, 27.721, 16.449], [3.405, 29.76, 19.416], [1.262, 27.858, 19.175], [3.285, 30.031, 16.664], [-0.013, -0.004, 14.127], [-0.003, 2.805, 14.154], [0.005, 5.623, 14.114], [-0.0, 8.432, 14.148], [0.002, 11.25, 14.174], [0.009, 14.064, 14.104], [0.001, 16.874, 14.148], [-0.007, 19.692, 14.155], [2.083, 21.092, 12.735], [2.077, 1.405, 12.762], [2.086, 4.213, 12.754], [2.09, 7.035, 12.736], [2.078, 9.846, 12.774], [2.092, 12.65, 12.746], [2.09, 15.474, 12.747], [2.078, 18.284, 12.768], [0.0, 19.689, 11.281], [0.0, 0.0, 11.281], [0.0, 2.813, 11.281], [0.0, 5.625, 11.281], [0.0, 8.438, 11.281], [0.0, 11.251, 11.281], [0.0, 14.063, 11.281], [0.0, 16.876, 11.281], [2.082, 18.282, 9.838], [2.082, 21.095, 9.838], [2.082, 1.406, 9.838], [2.082, 4.219, 9.838], [2.082, 7.032, 9.838], [2.082, 9.844, 9.838], [2.082, 12.657, 9.838], [2.082, 15.47, 9.838], [0.0, 16.876, 8.328], [0.0, 19.689, 8.328], [0.0, 0.0, 8.328], [0.0, 2.813, 8.328], [0.0, 5.625, 8.328], [0.0, 8.438, 8.328], [0.0, 11.251, 8.328], [0.0, 14.063, 8.328], [2.082, 15.47, 7.0], [2.082, 18.282, 7.0], [2.082, 21.095, 7.0], [2.082, 1.406, 7.0], [2.082, 4.219, 7.0], [2.082, 7.032, 7.0], [2.082, 9.844, 7.0], [2.082, 12.657, 7.0]]}, "structure_after_dft": {"cell_A": [[4.163, 0.0, 0.0], [0.0, 22.501, 0.0], [0.0, 0.0, 26.479]], "symbols": ["Sn", "Sn", "Se", "Se", "Sn", "Sn", "Se", "Se", "Sn", "Sn", "Se", "Se", "Sn", "Sn", "Se", "Se", "Sn", "Sn", "Se", "Se", "Ag", "Ag", "Ag", "Ag", "Ag", "Ag", "Ag", "Ag", "Ag", "Ag", "Ag", "Ag", "Ag", "Ag", "Ag", "Ag", "Ag", "Ag", "Ag", "Ag", "Ag", "Ag", "Ag", "Ag", "Ag", "Ag", "Ag", "Ag", "Ag", "Ag", "Ag", "Ag", "Ag", "Ag", "Ag", "Ag", "Ag", "Ag", "Ag", "Ag", "Ag", "Ag", "Ag", "Ag", "Ag", "Ag", "Ag", "Ag"], "positions_A": [[1.592, 9.74, 16.328], [3.348, 11.666, 19.422], [1.252, 9.824, 19.093], [3.335, 12.079, 16.685], [1.552, 14.228, 16.43], [3.369, 16.206, 19.449], [1.279, 14.344, 19.16], [3.311, 16.519, 16.698], [1.59, 18.699, 16.341], [3.377, 20.692, 19.36], [1.272, 18.835, 19.088], [3.345, 21.055, 16.609], [1.594, 23.26, 16.362], [3.355, 25.18, 19.441], [1.265, 23.333, 19.112], [3.313, 25.582, 16.704], [1.556, 27.739, 16.416], [3.378, 29.727, 19.417], [1.28, 27.859, 19.14], [3.326, 30.041, 16.661], [0.002, -0.005, 14.078], [-0.007, 2.804, 14.092], [0.013, 5.622, 14.064], [0.005, 8.434, 14.098], [-0.0, 11.243, 14.117], [0.019, 14.059, 14.055], [-0.001, 16.875, 14.089], [-0.004, 19.687, 14.104], [2.09, 21.09, 12.728], [2.075, 1.403, 12.753], [2.084, 4.212, 12.746], [2.095, 7.032, 12.734], [2.075, 9.842, 12.762], [2.094, 12.648, 12.739], [2.09, 15.47, 12.742], [2.074, 18.281, 12.756], [0.0, 19.689, 11.263], [0.0, 0.0, 11.263], [0.0, 2.813, 11.263], [0.0, 5.625, 11.263], [0.0, 8.438, 11.263], [0.0, 11.251, 11.263], [0.0, 14.063, 11.263], [0.0, 16.876, 11.263], [2.082, 18.282, 9.864], [2.082, 21.095, 9.864], [2.082, 1.406, 9.864], [2.082, 4.219, 9.864], [2.082, 7.032, 9.864], [2.082, 9.844, 9.864], [2.082, 12.657, 9.864], [2.082, 15.47, 9.864], [0.0, 16.876, 8.362], [0.0, 19.689, 8.362], [0.0, 0.0, 8.362], [0.0, 2.813, 8.362], [0.0, 5.625, 8.362], [0.0, 8.438, 8.362], [0.0, 11.251, 8.362], [0.0, 14.063, 8.362], [2.082, 15.47, 7.051], [2.082, 18.282, 7.051], [2.082, 21.095, 7.051], [2.082, 1.406, 7.051], [2.082, 4.219, 7.051], [2.082, 7.032, 7.051], [2.082, 9.844, 7.051], [2.082, 12.657, 7.051]]}}, {"contact_thickness": "7 planes", "contact_strains": [0.0213, -0.0242], "area_A2": 93.68, "weight": 0.5, "values": {"electron_barrier_eV": 0.612, "hole_barrier_eV": 0.933, "work_function_of_slab_underside_eV": 4.265, "vacuum_level_change_on_adding_sheet_eV": -0.27, "rigid_work_of_separation_J_per_m2": 0.958, "spacing_between_outer_planes_A": 2.299}, "largest_force_eV_per_A": 0.027, "structure_from_learned_potential": {"cell_A": [[4.163, 0.0, 0.0], [0.0, 22.501, 0.0], [0.0, 0.0, 27.93]], "symbols": ["Sn", "Sn", "Se", "Se", "Sn", "Sn", "Se", "Se", "Sn", "Sn", "Se", "Se", "Sn", "Sn", "Se", "Se", "Sn", "Sn", "Se", "Se", "Ag", "Ag", "Ag", "Ag", "Ag", "Ag", "Ag", "Ag", "Ag", "Ag", "Ag", "Ag", "Ag", "Ag", "Ag", "Ag", "Ag", "Ag", "Ag", "Ag", "Ag", "Ag", "Ag", "Ag", "Ag", "Ag", "Ag", "Ag", "Ag", "Ag", "Ag", "Ag", "Ag", "Ag", "Ag", "Ag", "Ag", "Ag", "Ag", "Ag", "Ag", "Ag", "Ag", "Ag", "Ag", "Ag", "Ag", "Ag", "Ag", "Ag", "Ag", "Ag", "Ag", "Ag", "Ag", "Ag"], "positions_A": [[1.59, 9.741, 17.792], [3.382, 11.674, 20.897], [1.248, 9.812, 20.585], [3.309, 12.06, 18.162], [1.568, 14.227, 17.91], [3.404, 16.23, 20.93], [1.27, 14.344, 20.65], [3.281, 16.521, 18.179], [1.568, 18.684, 17.823], [3.401, 20.723, 20.815], [1.257, 18.834, 20.578], [3.301, 21.035, 18.065], [1.598, 23.26, 17.829], [3.392, 25.19, 20.928], [1.259, 23.323, 20.603], [3.289, 25.568, 18.19], [1.555, 27.724, 17.902], [3.412, 29.759, 20.869], [1.268, 27.857, 20.628], [3.29, 30.031, 18.116], [-0.012, -0.005, 15.584], [-0.002, 2.805, 15.607], [0.007, 5.624, 15.572], [-0.0, 8.433, 15.603], [0.002, 11.25, 15.626], [0.01, 14.064, 15.562], [0.002, 16.875, 15.602], [-0.006, 19.693, 15.61], [2.083, 21.092, 14.188], [2.077, 1.405, 14.219], [2.087, 4.214, 14.209], [2.09, 7.034, 14.192], [2.078, 9.846, 14.228], [2.091, 12.65, 14.2], [2.09, 15.474, 14.204], [2.079, 18.284, 14.224], [0.0, 19.689, 12.742], [0.0, 0.0, 12.742], [0.0, 2.813, 12.742], [0.0, 5.625, 12.742], [0.0, 8.438, 12.742], [0.0, 11.251, 12.742], [0.0, 14.063, 12.742], [0.0, 16.876, 12.742], [2.082, 18.282, 11.271], [2.082, 21.095, 11.271], [2.082, 1.406, 11.271], [2.082, 4.219, 11.271], [2.082, 7.032, 11.271], [2.082, 9.844, 11.271], [2.082, 12.657, 11.271], [2.082, 15.47, 11.271], [0.0, 16.876, 9.844], [0.0, 19.689, 9.844], [0.0, 0.0, 9.844], [0.0, 2.813, 9.844], [0.0, 5.625, 9.844], [0.0, 8.438, 9.844], [0.0, 11.251, 9.844], [0.0, 14.063, 9.844], [2.082, 15.47, 8.314], [2.082, 18.282, 8.314], [2.082, 21.095, 8.314], [2.082, 1.406, 8.314], [2.082, 4.219, 8.314], [2.082, 7.032, 8.314], [2.082, 9.844, 8.314], [2.082, 12.657, 8.314], [0.0, 14.063, 7.0], [0.0, 16.876, 7.0], [0.0, 19.689, 7.0], [0.0, 0.0, 7.0], [0.0, 2.813, 7.0], [0.0, 5.625, 7.0], [0.0, 8.438, 7.0], [0.0, 11.251, 7.0]]}, "structure_after_dft": {"cell_A": [[4.163, 0.0, 0.0], [0.0, 22.501, 0.0], [0.0, 0.0, 27.93]], "symbols": ["Sn", "Sn", "Se", "Se", "Sn", "Sn", "Se", "Se", "Sn", "Sn", "Se", "Se", "Sn", "Sn", "Se", "Se", "Sn", "Sn", "Se", "Se", "Ag", "Ag", "Ag", "Ag", "Ag", "Ag", "Ag", "Ag", "Ag", "Ag", "Ag", "Ag", "Ag", "Ag", "Ag", "Ag", "Ag", "Ag", "Ag", "Ag", "Ag", "Ag", "Ag", "Ag", "Ag", "Ag", "Ag", "Ag", "Ag", "Ag", "Ag", "Ag", "Ag", "Ag", "Ag", "Ag", "Ag", "Ag", "Ag", "Ag", "Ag", "Ag", "Ag", "Ag", "Ag", "Ag", "Ag", "Ag", "Ag", "Ag", "Ag", "Ag", "Ag", "Ag", "Ag", "Ag"], "positions_A": [[1.607, 9.735, 17.776], [3.369, 11.672, 20.847], [1.266, 9.825, 20.544], [3.35, 12.085, 18.117], [1.546, 14.233, 17.896], [3.39, 16.213, 20.884], [1.294, 14.344, 20.631], [3.329, 16.516, 18.137], [1.596, 18.7, 17.806], [3.397, 20.698, 20.801], [1.286, 18.836, 20.557], [3.365, 21.054, 18.053], [1.6, 23.257, 17.822], [3.376, 25.187, 20.876], [1.279, 23.334, 20.577], [3.33, 25.583, 18.142], [1.548, 27.734, 17.885], [3.398, 29.732, 20.851], [1.295, 27.857, 20.616], [3.344, 30.029, 18.098], [-0.003, -0.002, 15.531], [-0.015, 2.806, 15.538], [0.009, 5.624, 15.518], [0.0, 8.436, 15.548], [-0.005, 11.244, 15.566], [0.016, 14.062, 15.506], [-0.007, 16.876, 15.534], [-0.007, 19.689, 15.562], [2.086, 21.091, 14.172], [2.072, 1.403, 14.185], [2.08, 4.216, 14.182], [2.09, 7.033, 14.174], [2.072, 9.844, 14.199], [2.089, 12.649, 14.179], [2.086, 15.471, 14.175], [2.071, 18.286, 14.195], [0.0, 19.689, 12.728], [0.0, 0.0, 12.728], [0.0, 2.813, 12.728], [0.0, 5.625, 12.728], [0.0, 8.438, 12.728], [0.0, 11.251, 12.728], [0.0, 14.063, 12.728], [0.0, 16.876, 12.728], [2.082, 18.282, 11.278], [2.082, 21.095, 11.278], [2.082, 1.406, 11.278], [2.082, 4.219, 11.278], [2.082, 7.032, 11.278], [2.082, 9.844, 11.278], [2.082, 12.657, 11.278], [2.082, 15.47, 11.278], [0.0, 16.876, 9.869], [0.0, 19.689, 9.869], [0.0, 0.0, 9.869], [0.0, 2.813, 9.869], [0.0, 5.625, 9.869], [0.0, 8.438, 9.869], [0.0, 11.251, 9.869], [0.0, 14.063, 9.869], [2.082, 15.47, 8.369], [2.082, 18.282, 8.369], [2.082, 21.095, 8.369], [2.082, 1.406, 8.369], [2.082, 4.219, 8.369], [2.082, 7.032, 8.369], [2.082, 9.844, 8.369], [2.082, 12.657, 8.369], [0.0, 14.063, 7.06], [0.0, 16.876, 7.06], [0.0, 19.689, 7.06], [0.0, 0.0, 7.06], [0.0, 2.813, 7.06], [0.0, 5.625, 7.06], [0.0, 8.438, 7.06], [0.0, 11.251, 7.06]]}}], "notes_on_the_results": {"notes": ["some of the sheet's atoms lie about a bond's length from the contact's, so mixed states may lie in its gap"]}, "run_times": ["starting structure from the learned potential PET-MAD, 2 runs (68 to 76 atoms): 46 to 48 s each on 16 vCPUs (Intel Xeon).", "r²SCAN+rVV10 relaxation in our DFT code, 2 runs (68 to 76 atoms): 523 to 1,216 s each on 16 vCPUs (AMD EPYC, Intel Xeon).", "r²SCAN+rVV10 single point in our DFT code, 2 runs (68 to 76 atoms): 147 to 230 s each on 60 vCPUs (AMD EPYC, Intel Xeon).", "r²SCAN+rVV10 single points on the whole and its two parts in our DFT code, 2 runs (68 to 76 atoms): 311 to 935 s each on 16 vCPUs (AMD EPYC, Intel Xeon)."]}